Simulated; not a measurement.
{"formula": "Au2TiTe3", "space_group": "C2/m", "property": "surface energy and work function", "of": {"face": "(2 0 -1)", "termination": "Te, with Te at 0.41 Å and TiTe at 0.86 Å beneath it as cut"}, "method": {"name": "r²SCAN+rVV10 on a slab", "program": "dft", "known_error": "In our r²SCAN tests, work functions were 0.2 eV too low on average and up to 0.7 (37 faces of 16 crystals), and five elements' mean surface energies within 21% of measurement; compounds' are untested."}, "notes": ["The surface stress is rough: in our test on one face of a metal, it went from 0.8 to 1.9 N/m with the mesh and the thickness.", "The cut breaks 4.0 Ti–Te (3.02 Å) bonds per nm², for the two new faces together.", "The slab is bare and stoichiometric. A learned potential (PET-OMat) chose its cut and starting positions, from which r²SCAN+rVV10 relaxed it, with its middle held. A reconstruction may have been missed, and no other thickness was tried.", "The values leave out spin–orbit coupling.", "The remaining notes are on the crystal's structure and ground state.", "Without spin–orbit coupling, a narrow gap in r²SCAN+rVV10 of a compound of Sb, Te, Hg or Tl can be too wide as well as too narrow."], "caution": "Some of these results are doubtful; see the notes after them.", "values": {"surface_energy_J_per_m2": 0.27, "work_function_eV": 4.61, "tensile_surface_stress_averaged_over_directions_N_per_m": 0.8, "outer_atoms_move_out_from_slab_middle_A": {"Te": 0.0}}, "structure": {"cell": {"a": 20.279, "b": 4.127, "c": 7.337, "beta": 94.14}, "sites": [["Au", "4i", 0.0457, 0, 0.1565], ["Au", "4i", 0.2947, 0, 0.5498], ["Ti", "4i", 0.3538, 0, 0.9318], ["Te", "4i", 0.0983, 0, 0.8307], ["Te", "4i", 0.2437, 0, 0.1884], ["Te", "4i", 0.4244, 0, 0.6203]], "relaxed_in": "r²SCAN+rVV10", "starting_structure": "a guess, made by putting other elements into another crystal's structure, and relaxing or resizing it with learned potentials", "slab": {"atoms": 24, "thickness_A": 12.3, "surface_cell": {"a": 4.13, "b": 12.25, "gamma": 80.3}}}, "ground_state": {"method": "r²SCAN+rVV10", "program": "dft", "energy_above_hull_meV_per_atom": 67, "magnetic_order": "none"}, "notes_on_the_results": {"notes": ["The slab has a gap of 0.13 eV, at whose middle the Fermi level is taken.", "The atoms of so soft a crystal can stay where the learned potential left them, with forces under the limit, so the outer atoms' moves are unsure."]}, "run_times": {"this_property": ["The learned potential PET-OMat, first guess at the structure, which DFT may not use (12 atoms): 10 s on 4 vCPUs (AMD EPYC).", "The learned potential PET-OMat, screening and relaxations of candidate slabs, 3 runs (at most 128 atoms): from 53 s (1 face) to 6.5 min (14 faces) on 16 vCPUs, summing to 8.5 min.", "r²SCAN+rVV10 relaxation in a fixed cell, 3 runs (cell with vacuum): from 41 s (24 atoms, 45 k-points, 6 steps) to 3.8 min (72 atoms, 10 k-points, 10 steps) on 16 vCPUs (Intel Xeon), summing to 5.8 min.", "r²SCAN+rVV10 single point, 6 runs: from 75 s (12 atoms, 784 k-points) to 2.5 min (24 atoms, 70 k-points, cell with vacuum) on 16 vCPUs (Intel Xeon), summing to 10 min.", "r²SCAN+rVV10 single point with band energies, 3 runs (cell with vacuum): from 64 s (24 atoms, 112 k-points, bands at 26 k-points) to 8.3 min (72 atoms, 24 k-points, bands at 11 k-points) on 16 vCPUs (Intel Xeon), summing to 12 min.", "Together these used 9.8 vCPU-hours.", "These runs were for 3 cuts of its faces together."]}}